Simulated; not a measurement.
{"material": "amorphous Si₅₁B₃₄Ge₁₅ oxide", "nominal_atomic_percent": {"B": 12.01, "Ge": 5.3, "O": 64.66, "Si": 18.02}, "how_its_cells_were_made": "The learned potential PET-MAD-S 1.6 cooled 6 melts of about 100 atoms (starting temperature 4100 to 4500 K) at 110 to 120 K/ps, with its pressure corrected to DFT's, to 45% of their starting temperature, and then to 300 K in a few ps. VASP, in r²SCAN+rVV10 without spin, then relaxed each glass's atoms and volume at 0 K. Springs kept the hot anions from pairing. So fast a quench leaves more disorder than a real glass has, and the composition may really crystallise or unmix.", "caution": "Some of these results are doubtful; see the notes after them.", "cells": 6, "density": {"method": "The volume that VASP's r²SCAN+rVV10 gave after the learned potential's quench.", "known_error": "It was 4% from the measured density (root mean square) in 45 oxide glasses and dense films.", "caution": "Some of these results are doubtful; see the notes after them.", "g_per_cm3": 2.33, "notes_on_the_results": {"caution": ["In cell 2, 11% of the volume lies over 2.2 Å from any atom, where another cell of this glass has 4%. Such holes can put the density, the conductivity and the dielectric constants far under a dense film's."]}}, "thermal_conductivity": {"method": "Calculated by the harmonic theory of Allen and Feldman, in r²SCAN+rVV10 without spin, by our plane-wave PAW DFT code. That relaxed each cell's atoms again at its volume, to 0.003 eV/Å, and found its force constants by perturbation theory, at 500 eV and Γ. They were interpolated to 4×4×4 wavevectors, with the long-ranged forces of the Born charges. A mode's diffusivity sums its couplings to the others by the heat flux, and we gave that sum's delta function a Gaussian's standard deviation of 1.6 to 1.7 meV, which is four spacings of the lower half of the modes. The modes have Bose–Einstein statistics, and the structure is frozen at every temperature. Anharmonicity, the long free paths of sound waves, any electrons' heat and a film's interfaces are left out.", "known_error": "It usually reads low, and it failed its check on films. For about 55 bulk oxide glasses at room temperature, it gave a median 0.8 of the measured value, and 0.65 to 1.1 for eight in ten. About a quarter of those were measured as diffusivities, which we multiplied by our own heat capacities. For 19 oxide and nitride films the median was 0.8 too, but that range was 0.5 to 1.6, and it predicted the changes between one laboratory's films no better than assuming none. In–Zn and In–Ga–Zn oxides read 0.45 to 0.75, and no oxide of Hf or Zr could be checked. Other temperatures are nearly unchecked, and the cold values can be much lower still, as Si₃N₄'s was at 100 K.", "numerical_tests": "In tests on three to fourteen oxide cells each, other k-points, a higher cutoff or HSE06 moved the value at 300 K by under 2%. Twice the atoms moved Al₂O₃'s by 2%, and SiO₂'s by −1 ± 8%. VASP's force constants, with our own sum, agreed within 3% in two cells.", "cautions": ["Some of these results are doubtful; see the notes after them."], "at_300_k_w_per_m_k": 0.645, "its_standard_error_over_the_cells": 0.01, "by_cell_at_300_k_w_per_m_k": {"1": 0.698, "2": 0.648, "3": 0.653, "4": 0.653, "5": 0.592, "6": 0.627}, "thermal_diffusivity_at_300_k_mm2_per_s": 0.394, "by_temperature_w_per_m_k": {"100 K": 0.359, "150 K": 0.471, "200 K": 0.547, "250 K": 0.603, "300 K": 0.645, "400 K": 0.706, "500 K": 0.747, "600 K": 0.775}, "notes_on_the_results": {"cautions": ["In cell 5, some interpolated modes away from Γ are imaginary, and are left out."]}}, "minimum_thermal_conductivity": {"method": "Cahill and Pohl's formula, for comparison, with the speeds of sound from Voigt's averages of VASP's r²SCAN+rVV10 elastic constants. For those a learned potential proposed how the ions follow a strain.", "known_error": "For about 75 oxides and nitrides, the value at 300 K was a median 1.0 times the measured one, and 0.7 to 1.6 for eight in ten. Such cells' Young's moduli average about a fifth under the measured ones, so the speeds are probably a tenth low.", "longitudinal_and_transverse_speeds_km_per_s": [4.6, 2.74], "at_300_k_w_per_m_k": 0.86, "at_high_temperature_w_per_m_k": 0.94}, "thermodynamics": {"method": "Our harmonic sums over the same r²SCAN+rVV10 modes of our DFT code, at constant volume.", "known_error": "They weren't checked against measurements. They leave out anharmonicity, expansion, the glass transition and the configurational entropy.", "heat_capacity_j_per_g_k": {"100 K": 0.27, "150 K": 0.405, "200 K": 0.52, "250 K": 0.618, "300 K": 0.703, "400 K": 0.835, "500 K": 0.928, "600 K": 0.994}, "vibrational_entropy_at_300_k_j_per_k_and_mole_of_atoms": 14.7, "zero_point_energy_mev_per_atom": 109.0}, "vibrations": {"method": "Our sums over the same harmonic r²SCAN+rVV10 modes and Allen–Feldman diffusivities of our DFT code, with the cells pooled. A participation ratio is 1 where all atoms share a mode's energy equally.", "known_error": "They weren't checked against measurements. In four cells of various glasses, VASP's wavenumbers agreed within about 5 cm⁻¹ (root mean square). So small a cell describes the lowest band poorly, and overstates a localised mode's participation ratio.", "columns": ["per cent of the modes", "their mean diffusivity in mm²/s", "per cent of the conductivity at 300 K", "their mean participation ratio at Γ", "per cent of the infrared intensity at Γ, by the Born charges of every cell"], "by_wavenumber_per_cm": {"0 to 100": [7.7, 0.759, 25.4, 0.45, 0.0], "100 to 200": [11.7, 0.577, 28.3, 0.43, 0.3], "200 to 300": [11.4, 0.419, 18.5, 0.41, 1.4], "300 to 400": [11.0, 0.292, 11.1, 0.4, 2.9], "400 to 500": [9.0, 0.247, 6.8, 0.37, 5.7], "500 to 600": [5.6, 0.182, 2.6, 0.29, 2.4], "600 to 700": [8.1, 0.163, 2.7, 0.24, 3.9], "700 to 800": [6.5, 0.186, 2.0, 0.25, 3.5], "800 to 900": [4.4, 0.089, 0.5, 0.15, 4.4], "900 to 1000": [5.1, 0.081, 0.4, 0.12, 11.3], "1000 to 1100": [5.8, 0.166, 0.7, 0.14, 22.5], "1100 to 1200": [5.3, 0.188, 0.6, 0.14, 11.4], "1200 to 1300": [1.9, 0.098, 0.1, 0.07, 6.3], "1300 to 1400": [3.8, 0.203, 0.2, 0.1, 15.5], "1400 to 1500": [2.2, 0.244, 0.1, 0.08, 7.2], "1500 to 1600": [0.2, 0.083, 0.0, 0.05, 0.4], "1600 to 1700": [0.1, 0.026, 0.0, 0.02, 0.2], "2000 to 2100": [0.2, 0.016, 0.0, 0.02, 0.6]}}, "dielectric_response": {"method": "Perturbation theory in r²SCAN+rVV10 by our DFT code, on a shifted 2×2×2 mesh, with the ions' part from the harmonic modes at Γ. One soft mode can dominate that part in a cell, so these are medians over every cell.", "known_error": "These weren't themselves checked against measurements. In 356 oxide cells both constants were a median 2% above those of a method in VASP, whose static constant erred by about 25% against measured oxides. That one was 1.6 to 1.8 times too high for five of nine films with much La or Zr, and only 0.4 to 0.6 of the four highest measured constants, those of Nb₂O₅, SrTa₂O₆, LaLuO₃ and a bismuth borate.", "electronic_dielectric_constant": 2.18, "static_dielectric_constant": 3.8, "mean_born_charges_e": {"B": 2.17, "Ge": 3.18, "O": -1.56, "Si": 3.23}}, "notes_on_the_results": {"caution": ["In these cells, as last relaxed in r²SCAN+rVV10 by our DFT code, boron has only two neighbours within 2 Å at 3 of 72 sites. The learned potential's fast quench often leaves such atoms, which a real glass needn't have. In r²SCAN+rVV10, cells with them typically have a harmonic mode at 1,800 to 2,100 cm⁻¹, which cells without them lack."]}, "run_times": ["r²SCAN+rVV10 relaxation, perturbation theory with a field and Allen–Feldman sums in our DFT code, 6 runs (99 to 102 atoms): 437 to 680 s each on 16 vCPUs (AMD EPYC, Intel Xeon)."]}